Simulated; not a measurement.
{"formula": "SrFe2Ge2", "space_group": "C2/m", "property": "magnetic ground state among collinear orders", "method": {"name": "r²SCAN", "program": "dft", "known_error": "On metals of V to Ni other than oxides and halides in our tests, it told rightly whether a magnet has a net moment or is an antiferromagnet in 82 of 96, made strong magnets' net moments 14% too large on average, and gave moments to 13 of 22 that have no magnetic order. Its competing phases and elements may have used any of our builds. Put on one zero, their energies agreed within 0.13 meV per atom in nine of ten, but about one magnetic run in fifty ended in another state."}, "notes": ["The moments are spins alone, and a site's is that within a sphere whose radius is about 0.4 of its atom's shortest bond.", "r²SCAN puts the magnetic metals Cr, Fe and Co too low in energy beside many of their compounds, so one that has been made can seem unstable, most of all where that element is among its competing phases.", "Plain r²SCAN's moments in the antiferromagnetic metals that we tested were about right where the measured ones are large, but 1 to 2 μB too high where those are about 2 μB or less. Plain r²SCAN also gives moments, small or large, to many metals that have no magnetic order."], "caution": "Some of these results are doubtful; see the notes after them.", "structure": {"cell": {"a": 11.758, "b": 4.076, "c": 4.111, "beta": 108.71}, "sites": [["Sr", "2a", 0, 0, 0], ["Fe", "4i", 0.2488, 0, 0.7768], ["Ge", "4i", 0.3723, 0, 0.3905]], "relaxed_in": "r²SCAN", "starting_structure": "a calculated one from the Alexandria database"}, "values": {"magnetic_order": "antiferromagnetic", "kind_of_order_is_decided_in_this_method": true, "net_moment_μB_per_formula_unit": 0.0, "site_moments_μB": {"Fe": [2.77, -2.77]}, "list_of_orders": [{"order": "the ground state's order (spins opposed in half of the Fe–Fe pairs at 2.91 Å, half at 4.12 Å and half at 5.52 Å)", "energy_meV_per_magnetic_atom": -20}, {"order": "spins opposed in half of the Fe–Fe pairs at 2.91 Å, half at 4.12 Å and none at 5.52 Å", "energy_meV_per_magnetic_atom": -13.9}, {"order": "spins opposed in half of the Fe–Fe pairs at 2.91 Å, half at 4.12 Å and all at 5.52 Å", "energy_meV_per_magnetic_atom": -6.5}, {"order": "spins opposed in all of the Fe–Fe pairs at 2.91 Å, none at 4.12 Å and none at 5.52 Å", "energy_meV_per_magnetic_atom": -1.2}, {"order": "parallel spins", "energy_meV_per_magnetic_atom": 0}]}, "ground_state": {"method": "r²SCAN", "program": "dft", "energy_above_hull_meV_per_atom": 91}, "notes_on_the_results": {"notes": ["By their coarse meshes of k-points, the list's energies can be several meV off.", "The crystal's relaxation began in space group I4/mmm with 5 atoms in the primitive cell, and didn't keep that symmetry.", "Spins are parallel out to 2.74 Å, and opposed in all of the Fe–Fe pairs at 3.06 Å and in none at 4.08 Å. The spins form (001) layers 1.7 to 2.2 Å apart, two up and two down. In the usual tetragonal axes of the undistorted crystal, they are (101) layers.", "This is the lowest state found from 11 collinear starts. The list's distances and energies, per Fe, are from rougher runs with fewer k-points, on the structure relaxed from parallel spins. With the two compared states relaxed and with the full k-points, this state lies 56 meV per Fe below parallel spins. The list leaves out further states, from −1.6 up.", "This order ends lower than in the list, after a relaxation that strains the crystal by up to 2.0% and shifts atoms by up to 0.12 Å."]}}